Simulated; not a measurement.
{"step": "Al(CH3)2Br* → Al(CH3)Br* + CH3*", "face": "γ-TiAl(110)", "about": "Part of a network of reactions for the thermal atomic layer deposition of TiAl on itself. The slab was cut from the crystal at rev-vdW-DF2's lattice (a = 2.808, c = 4.064 Å), and is 8.4 Å thick, with its lowest 57% of atoms held and Al outermost. Its indices are those of the usual four-atom cell, whose a is √2 times that one. In rev-vdW-DF2 it had the lowest surface energy, by only 1 to 3%, of 8 endings of 5 low-index faces that aren't polar, each in its smallest cell, at chemical potentials midway between those of the film's equilibria with its two neighbouring solids. In rev-vdW-DF2's tests of this slab with Cl, CO and an adatom, a finer k-mesh than the energies' moved an energy of adsorption by up to 0.02 eV (1.3%), a wider cell (where the site was the same) by 0.02 eV (1.4%), and more held layers by 0.09 eV (6.0%), where the percentages are of those energies' mean size. The film is taken to be this form of the crystal, though it may grow in another, or be amorphous. The clean slab has no moment in rev-vdW-DF2, but r²SCAN+rVV10 has a magnetic state that is 5 meV an atom lower, which isn't used.", "method": "Plane-wave PAW DFT in our DFT code. rev-vdW-DF2 made the structures and vibrations, from starts that learned potentials proposed, and r²SCAN+rVV10, optB88-vdW and RPBE are single points on those structures. optB88-vdW is close kin to rev-vdW-DF2, so their agreement shows little, and RPBE has no dispersion, so it binds large fragments too weakly. A star marks what is adsorbed. Each fragment is alone in its cell on a clean face, where a film that grows is crowded and rough. Energies are electronic, with no zero-point energy unless they say so. The slab is Al48Ti36, with its lowest 48 atoms held, in a cell of 1.37 nm² by 25 Å, with a dipole correction. Its k-mesh is 2×2 shifted for structures and 3×3 for energies, which are extrapolated from a Gaussian smearing of 0.2 eV. Each energy had a search for lower electronic states. rev-vdW-DF2's also tested for a magnet, and the other methods have spin only where it found one. Wavenumbers are with the slab held still, so by the reduced mass the stretch of a bond to one of its atoms is too low, by up to about half where that atom is much the lighter. Reactants and products are each at their lowest found, and apart, from runs that aren't among those timed here. Free molecules and solids were relaxed in rev-vdW-DF2 too, in cells and meshes of their own, and each method has one cutoff for them and the slab. Atoms count as bonded within 1.22 times the sum of their covalent radii plus 0.1 Å, and hollows of different stacking aren't told apart.", "search": "The learned potential PET-MAD began 18 scans and 40 guesses with the bonds half made, and refined the lowest, which it also tried at 24 other places. Another learned potential climbed from 32 copies of the lowest tops. DFT tried 2 of the lowest paths, and a lower one may exist. Moves between sites and conformers are taken to be faster than the step. One calculator jumped between all these structures, which is the likely cause of any warning on its trajectory's energy.", "known_errors": ["Against 15 barriers of small molecules on Ru, Rh, Ir and NiAl, derived from measurements (three are those of functionals that match molecular beams, one of them RPBE), the mean absolute error was 0.41 eV (46% of the mean size) in rev-vdW-DF2, 0.50 (55%) in r²SCAN+rVV10, 0.35 (39%) in optB88-vdW and 0.16 (18%) in RPBE. On average rev-vdW-DF2 put the 7 from the gas 0.56 eV (77%) too low, the 5 splittings on the surface 0.29 eV (31%) too low and the 3 recombinations 0.28 eV (22%) too high. In rev-vdW-DF2, 29 differences between them of over 0.2 eV (0.87 on average) were 58% off, and 86% had the right sign. So rev-vdW-DF2 missed our pass mark (0.2 eV and 25%, with differences under 50% off and 85% right in sign). RPBE met it. Trends between faces are barely tested. No measured case had a halogen, a precursor or a large ligand, or was on Mo or a silicide.", "In all 26 whole reactions that were checked against tabulated enthalpies (of metal halides, carbonyls and RuO₄), all four methods put the way from the gaseous precursor to the film too far uphill, by a mean 1.6 to 1.9 eV a molecule (47% to 57% of the mean size). Their spread doesn't show this error, and how it's shared among the steps is unknown.", "A random 162 steps were searched again on PET-MAD alone, about three times as hard and from another seed. In rev-vdW-DF2 its top was over 0.1 eV lower (about 14% of a typical barrier) in 24, and that much higher in 11. Only 10 of the lower ones were converged saddles that lead to the products, and those were at most 0.5 eV lower.", "As a test of the program alone, VASP made r²SCAN+rVV10 single points on the same structures for 1099 steps of smaller fragments without spin. Its barriers differed from our DFT code's by a mean 0.004 eV (0.6% of their mean size), and by at most 0.03."], "outcome": "The top is a saddle that was converged on DFT's forces, with a negative curvature along its mode. DFT relaxations from its two sides gave the structures before and after it. Those could stop at 0.05 eV/Å, so either may be a shelf and no true minimum.", "top_above_the_reactants_eV": {"rev-vdW-DF2": 0.0, "r²SCAN+rVV10": 0.01, "optB88-vdW": 0.0, "RPBE": 0.0, "range": "0.01 eV, of values near zero (0.01 eV without RPBE)"}, "top_above_the_free_molecule_eV": {"rev-vdW-DF2": -1.34, "r²SCAN+rVV10": -1.5, "optB88-vdW": -1.33, "RPBE": -0.52, "range": "0.98 eV, 84% of their mean size (0.17 eV without RPBE)", "signs": "agree"}, "reaction_energy_eV": {"rev-vdW-DF2": -0.01, "r²SCAN+rVV10": 0.07, "optB88-vdW": -0.03, "RPBE": -0.15, "range": "0.22 eV, of values near zero (0.10 eV without RPBE)", "signs": "differ, but only by RPBE's"}, "rates": {"about": "By transition-state theory, at kT/h over the highest in free energy of the top and the two sides, with no tunnelling, diffusion or count of equivalent paths. Where two fragments meet, a constant is per site, and is to be multiplied by both coverages. The adsorbate's atoms vibrate harmonically on a rigid slab, with imaginary modes and those under 50 cm⁻¹ raised to that, which understates the entropy of what is loosely bound.", "°C": [200, 300, 400], "forward": {"rev-vdW-DF2_zero_point_change_to_the_top_eV": 0.0, "rev-vdW-DF2_prefactor_over_the_top_at_300_°C_per_s": "2.2e+12", "log10_rate_constant_per_s": {"rev-vdW-DF2": [12.4, 12.4, 12.4], "r²SCAN+rVV10": [12.3, 12.3, 12.3], "optB88-vdW": [12.4, 12.4, 12.4], "RPBE": [12.4, 12.4, 12.4], "range": [0.1, 0.1, 0.1], "range_without_RPBE": [0.1, 0.1, 0.1]}}, "backward": {"rev-vdW-DF2_zero_point_change_to_the_top_eV": 0.01, "rev-vdW-DF2_prefactor_over_the_top_at_300_°C_per_s": "2.0e+11", "log10_rate_constant_per_s": {"rev-vdW-DF2": [11.2, 11.2, 11.2], "r²SCAN+rVV10": [11.9, 11.7, 11.7], "optB88-vdW": [11.0, 11.0, 11.0], "RPBE": [9.7, 9.9, 10.1], "range": [2.2, 1.8, 1.6], "range_without_RPBE": [0.9, 0.7, 0.7]}}, "from_the_gas": {"about": "Of an ideal gas that is trapped at every collision, and then either leaves or takes this step, on 15 sites a nm².", "collisions_per_site_and_s_at_10_Pa": [6900.0, 6300.0, 5800.0], "log10_chance_per_collision": {"rev-vdW-DF2": [0.0, 0.0, 0.0], "r²SCAN+rVV10": [0.0, 0.0, 0.0], "optB88-vdW": [0.0, 0.0, 0.0], "RPBE": [-0.7, -1.4, -1.9], "range": [0.7, 1.4, 1.9], "range_without_RPBE": [0.0, 0.0, 0.0]}}}, "in_rev-vdW-DF2": {"apart": {"Al(CH3)2Br*": "Al to 4 Al and 1 Ti; Br to 1 Al; C to 1 Al", "Al(CH3)Br*": "Al to 4 Al and 1 Ti; Br to 1 Al", "CH3*": "C to 1 Al"}, "along_the_path": {"before": {"eV_against_the_top_on_the_structures_mesh": 0.0, "parting_Al1–C3_Å": 2.3, "bonded": "Al to 4 Al and 1 Ti; Br to 1 Al; C to 1 Al"}, "top": {"eV_against_the_top_on_the_structures_mesh": 0.0, "parting_Al1–C3_Å": 2.43, "bonded": "Al to 4 Al and 1 Ti; Br to 1 Al; C to 1 Al"}, "after": {"eV_against_the_top_on_the_structures_mesh": -0.05, "parting_Al1–C3_Å": 3.15, "bonded": "Al to 4 Al and 1 Ti; Br to 1 Al; C to 1 Al"}}, "at_the_top": {"bonds_to_the_slab_Å": {"Al1–Al(s)": [2.67, 2.91, 2.94, 3.09], "Al1–Ti(s)": [2.75], "Br2–Al(s)": [2.52], "C3–Al(s)": [2.1]}, "own_bonds_Å": {"Al1–Br2": 2.62, "Al1–C3": 2.43, "Al1–C7": 1.98}, "bader_charge_e": -1.14, "bader_charges_e": {"Al1": 1.2, "Br2": -0.82, "C3": -0.84, "C7": -0.69}, "work_function_eV": {"clean": 4.29, "with_it": 4.48}, "d_band_centre_of_the_bonded_atoms_when_clean_eV": 1.13, "largest_move_of_a_slab_atom_Å": 0.29, "wavenumbers_cm-1": "32 44 59 95 117 125 145 158 169 185 223 234 392 534 601 628 646 662 1173 1184 1379 1385 1390 1400 2902 2916 2952 2983 3006 3007", "structure_Å": "Al1 0.00 0.00 1.51; Br2 1.89 1.42 2.65; C3 -1.88 1.28 2.37; H4 -1.02 1.56 3.00; H5 -2.41 0.45 2.85; H6 -2.54 2.16 2.43; C7 -0.16 -1.32 2.97; H8 -1.04 -1.96 2.86; H9 0.72 -1.98 2.98; H10 -0.21 -0.83 3.96; Ti(s) 0.13 -0.12 -1.23; Al(s) 2.20 -1.54 -0.03; Al(s) -1.94 -1.55 -0.06; Al(s) 2.23 1.28 0.15; Al(s) -1.99 1.28 0.27"}}, "notes": ["No barrier was sought between the gas and its adsorbed state.", "In r²SCAN+rVV10 the top lies below the reactants or the products, so the barrier is only the rise to the higher of those."], "doubts": ["Some of these results are doubtful; see the notes after them."], "notes_on_the_results": {"doubts": ["On a rigid slab the saddle has no imaginary mode, so its lowest one is left out of the rates."]}, "run_times": ["a search for a fragment's poses with the learned potential PET-MAD (94 atoms): 940 s on 16 vCPUs (Intel Xeon).", "a search for a step's saddles with the learned potential PET-MAD (94 atoms): 1,469 s on 16 vCPUs (AMD EPYC).", "rev-vdW-DF2 search for a saddle and its ends in our DFT code, with the learned potential PET-MAD choosing the steps, 2 runs (94 atoms): 305 to 367 s each on 16 vCPUs (AMD EPYC, Intel Xeon).", "rev-vdW-DF2 relaxation of a slab in our DFT code (84 atoms): 24 s on 16 vCPUs (AMD EPYC).", "rev-vdW-DF2 single point on a slab in our DFT code, with a search for lower electronic states, 3 runs (84 to 94 atoms): 22 to 662 s each on 16 vCPUs (AMD EPYC, Intel Xeon).", "r²SCAN+rVV10 single point on a slab in our DFT code, with a search for lower electronic states, 2 runs (84 to 94 atoms): 85 to 176 s each on 16 vCPUs (AMD EPYC).", "optB88-vdW single point on a slab in our DFT code, with a search for lower electronic states, 2 runs (84 to 94 atoms): 35 to 126 s each on 16 vCPUs (AMD EPYC, Intel Xeon).", "RPBE single point on a slab in our DFT code, with a search for lower electronic states, 2 runs (84 to 94 atoms): 26 to 35 s each on 16 vCPUs (AMD EPYC).", "searches for saddles and their ends with a learned potential, and not DFT (94 atoms): 57 s on one shared H100.", "rev-vdW-DF2 force constants of an adsorbate by finite differences in our DFT code, 2 runs (94 atoms): 384 to 530 s each on 16 vCPUs (AMD EPYC, Intel Xeon)."]}